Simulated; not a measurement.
{"formula": "Rb3Sc(OH)6", "space_group": "R-3c", "property": "Seebeck coefficient against doping and temperature", "of": {"carriers": "holes"}, "method": {"name": "Boltzmann equation at a constant relaxation time, on r²SCAN's bands with spin–orbit coupling", "program": "The DFT code and BoltzTraP2 26.3.1", "known_error": "In our only tests with gaps over 1 eV in r²SCAN, on three oxides and TiCoSb, whose gaps reach 2.2 eV, it fell short of all 14 measured coefficients, typically by a third."}, "notes": ["BoltzTraP2 interpolated the bands from 47 k-points that symmetry leaves distinct, and misses further points near the edges by about 3 meV.", "Each mass is that of one parabolic band with as many holes and the same conductivity or Seebeck coefficient.", "The values without an axis are for grains of all orientations side by side.", "While one sign of carrier conducts, the coefficient depends on how the relaxation time changes with energy, and not on its length. The second set of values has scattering in proportion to the density of states, which in doped crystals missed measurements by more, nearly always falling short, and sometimes had the wrong sign.", "Doping only moves the Fermi level in the static crystal's bands, which is crude at 10²¹ per cm³. Phonon drag and polarons are left out, and whether the crystal can be so doped or so heated isn't calculated.", "The remaining notes are on the crystal's structure and ground state.", "The gap in r²SCAN is typically 20 to 30% too narrow, by our tests."], "caution": "Some of these results are doubtful; see the notes after them.", "values": {"net_doping_per_cm3": [1e+18, 1e+19, 1e+20, 1e+21], "seebeck_coefficient_microvolt_per_K": {"300 K": [792, 594, 396, 200], "600 K": [848, 650, 452, 253], "900 K": [880, 682, 483, 285]}, "seebeck_coefficient_with_scattering_by_density_of_states_microvolt_per_K": {"300 K": [727, 529, 334, 164], "600 K": [823, 625, 427, 233], "900 K": [871, 672, 474, 278]}, "seebeck_coefficient_by_axis_microvolt_per_K": {"a": {"300 K": [788, 590, 392, 197], "600 K": [844, 646, 447, 249], "900 K": [875, 676, 478, 279]}, "c": {"300 K": [802, 603, 405, 209], "600 K": [858, 660, 461, 263], "900 K": [892, 693, 495, 296]}}, "conductivity_over_relaxation_time_1e18_per_ohm_m_s": {"300 K": [0.0021, 0.021, 0.21, 2.0], "600 K": [0.0015, 0.015, 0.15, 1.4], "900 K": [0.0011, 0.011, 0.11, 1.1]}, "conductivity_over_relaxation_time_by_axis_1e18_per_ohm_m_s": {"a": {"300 K": [0.0023, 0.023, 0.22, 2.0], "600 K": [0.0015, 0.015, 0.15, 1.4], "900 K": [0.0011, 0.011, 0.11, 1.1]}, "c": {"300 K": [0.0019, 0.019, 0.19, 1.8], "600 K": [0.0014, 0.014, 0.14, 1.4], "900 K": [0.0011, 0.011, 0.11, 1.1]}}, "fermi_level_below_the_valence_band_top_eV": {"300 K": [-0.18, -0.12, -0.06, 0.01], "600 K": [-0.41, -0.29, -0.17, -0.05], "900 K": [-0.66, -0.48, -0.31, -0.12]}, "conductivity_mass_in_electron_masses": {"300 K": [13, 13, 13, 14], "600 K": [19, 19, 19, 20], "900 K": [25, 25, 25, 26]}, "seebeck_mass_in_electron_masses": {"300 K": [10, 10, 10, 9.6], "600 K": [7.8, 7.8, 7.8, 7.5], "900 K": [6.7, 6.7, 6.6, 6.5]}, "highest_power_factor_over_relaxation_time_1e10_W_per_m_K2_s": {"300 K": 7.9, "600 K": 9.0, "900 K": 8.9}, "doping_at_that_power_factor_per_cm3": {"300 K": 1e+21, "600 K": 1e+21, "900 K": 1e+21}, "seebeck_coefficient_at_that_power_factor_microvolt_per_K": {"300 K": 200, "600 K": 253, "900 K": 285}, "gap_of_these_bands_eV": 4.39}, "structure": {"cell": {"a": 11.376, "c": 11.408}, "sites": [["Rb", "18e", 0.3792, 0, 0.25], ["Sc", "6b", 0, 0, 0], ["O", "36f", 0.0162, 0.1603, 0.3913], ["H", "36f", 0.0563, 0.158, 0.3177]], "relaxed_in": "r²SCAN", "starting_structure": "a calculated one from the Materials Project"}, "ground_state": {"method": "r²SCAN", "program": "dft", "energy_above_hull_meV_per_atom": 10, "magnetic_order": "none"}, "notes_on_the_results": {"notes": ["The holes are so heavy that they may hop rather than move in bands, which the calculation assumes.", "The bands have a gap of 4.39 eV, against a gap of 4.40 eV without spin–orbit coupling.", "Within 0.3 eV of their top, the valence bands have maxima at Γ (one valley), at Γ (one valley, 0.03 eV lower), at the zone-boundary point k = (0.5, 0, 0.5) (3 valleys, 0.06 eV lower), at a point near k = (0, 0.31, 0.19) (one valley, 0.17 eV lower) and further off at other points. Here k is in the reciprocal axes of the conventional cell. Valleys with a barrier of under 15 meV between them count as one.", "The highest power factor is sought among the dopings of 10¹⁷ to 10²¹ per cm³ that give the coefficient the carriers' own sign, and leave the Fermi level within 0.5 eV of the gap. At 300, 600 and 900 K it is still rising at one of those limits."]}, "run_times": {"this_property": ["r²SCAN+SOC single point with band energies, 3 runs (32 atoms, 3×3×3 k-mesh): from 22 s (bands at 12 k-points) to 42 s (bands at 42 k-points) on 16 vCPUs (Intel Xeon), summing to 94 s.", "BoltzTraP2, band interpolation and Boltzmann transport (32 atoms, 20 bands, 47 irreducible k-points): 6 s on 4 vCPUs (AMD EPYC).", "BoltzTraP2, band interpolation and search for valleys (32 atoms, 20 bands, 47 irreducible k-points): 3 s on 4 vCPUs (AMD EPYC).", "Together these used 26 vCPU-minutes."]}}